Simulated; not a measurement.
{"formula": "La3Rh4Ga4", "space_group": "C2/m", "property": "relaxed structure and formation energy", "method": {"name": "r²SCAN", "program": "dft", "known_error": "On alloys and other crystals with few anions or none in our tests, it missed measured formation enthalpies by 0.05 eV per atom and volumes by 1.5% on average. Its competing phases and elements may have used any of our builds. Put on one zero, their energies agreed within 0.13 meV per atom in nine of ten, but about one magnetic run in fifty ended in another state."}, "notes": ["The hull is built from a list of measured and predicted phases of these elements, in the same method. Most of those were relaxed by a learned potential and then loosely by DFT, which in a few left the potential's cell as it was.", "In our tests the cohesive energies of 22 transition metals missed by 0.4 eV per atom on average, and a compound carries its elements' errors in proportion.", "The states at the Fermi level are averaged over about 0.1 eV.", "A label such as La1 counts that element's sites, in the structure's order.", "The formation energy is relative to double hcp La, fcc Rh and α-Ga.", "Our list of phases has no other structure of this formula, so none was compared."], "structure": {"cell": {"a": 25.118, "b": 4.226, "c": 4.357, "beta": 95.04}, "sites": [["La", "2a", 0, 0, 0], ["La", "4i", 0.1452, 0, 0.6852], ["Rh", "4i", 0.3017, 0, 0.767], ["Rh", "4i", 0.4493, 0, 0.3675], ["Ga", "4i", 0.2505, 0, 0.2417], ["Ga", "4i", 0.401, 0, 0.8441]], "relaxed_in": "r²SCAN", "before_relaxation": {"source": "a calculated one from the Alexandria database", "space_group": "P-1", "cell": {"a": 4.179, "b": 4.408, "c": 12.885, "alpha": 95.04, "beta": 99.27, "gamma": 90.16}, "sites": [["La", "1a", 0, 0, 0], ["La", "2i", 0.1431, 0.681, 0.2902], ["Rh", "2i", 0.3012, 0.7682, 0.6058], ["Rh", "2i", 0.449, 0.3725, 0.898], ["Ga", "2i", 0.253, 0.2425, 0.5035], ["Ga", "2i", 0.403, 0.8498, 0.8034]]}}, "values": {"formation_energy_eV_per_atom": -0.803, "energy_above_hull_meV_per_atom": 87, "cohesive_energy_eV_per_atom": 4.89, "band_gap_eV": 0.0, "states_at_fermi_level_per_eV_per_atom": 0.69, "unenhanced_sommerfeld_coefficient_mJ_per_K2_per_mol_of_atoms": 1.63, "density_g_per_cm3": 7.98, "volume_Å3_per_atom": 20.94, "magnetic_order": "none", "dimensions_of_bonding": 3, "is_polar": false, "nearest_neighbours_Å": {"Rh–Ga": 2.49, "La–Rh": 3.0}, "neighbours": {"La1": "8 Rh (4 at 3.00 and 4 at 3.61 Å), 4 Ga at 3.29 Å and 2 La at 4.01 Å", "La2": "6 Rh (2 at 3.17, 2 at 3.25 and 2 at 3.37 Å), 8 Ga at 3.23 to 3.43 Å and 1 La at 4.01 Å [1 more Rh at 3.92 Å]", "Rh1": "5 Ga (3 at 2.49, 1 at 2.52 and 1 at 2.53 Å) and 4 La (2 at 3.25 and 2 at 3.37 Å)", "Rh2": "2 Ga at 2.49 Å, 1 Rh at 2.70 Å and 6 La (2 at 3.00, 2 at 3.17 and 2 at 3.61 Å)", "Ga1": "4 Rh (2 at 2.49, 1 at 2.52 and 1 at 2.53 Å), 4 Ga (2 at 2.98 and 2 at 3.09 Å) and 4 La (2 at 3.36, 1 at 3.41 and 1 at 3.43 Å)", "Ga2": "3 Rh at 2.49 Å and 6 La (2 at 3.23, 2 at 3.27 and 2 at 3.29 Å)"}, "lowest_mixture_of_other_formulas": [{"formula": "LaRhGa", "space_group": "Pnma", "share_of_atoms": 0.545, "formation_energy_eV_per_atom": -0.883, "structure_is_by_analogy": true}, {"formula": "LaRh2Ga2", "space_group": "I4/mmm", "share_of_atoms": 0.455, "formation_energy_eV_per_atom": -0.9, "structure_is_from": "OQMD"}], "energy_above_that_mixture_meV_per_atom": 87}, "notes_on_the_results": {"notes": ["DFT reaches this structure both by itself and after a learned potential has taken the relaxation's first steps. No distortion of lower symmetry was looked for, except any that an order of spins or orbitals brings, so the crystal may be unstable against one.", "The crystal's relaxation began in space group P-1 with 11 atoms in the primitive cell, and ended within 0.03 Å of the higher symmetry of space group C2/m.", "No lower state came from starting with parallel or opposed spins."]}, "run_times": {"relaxation_and_ground_state": ["The learned potential PET-MAD, first guess at the structure, which DFT may not use (11 atoms): 10 s on 4 vCPUs (Intel Xeon).", "r²SCAN single point, 2 runs (11 atoms, spin-polarised): 21 s (48 k-points) and 21 s (50 k-points) on 4 vCPUs (AMD EPYC).", "r²SCAN single point, 11 runs (light settings): from 5 s (11 atoms, 168 k-points) to 40 s (11 atoms, 168 k-points, spin-polarised) on 16 vCPUs, summing to 2.9 min.", "r²SCAN relaxation, 3 runs (11 atoms): from 8 s (72 k-points, 4 steps) to 42 s (196 k-points, 9 steps) on 16 vCPUs, summing to 76 s.", "r²SCAN single point with band energies (11 atoms, 224 k-points, bands at 484 k-points): 15 s on 16 vCPUs (AMD EPYC).", "Together these used 74 vCPU-minutes."]}}